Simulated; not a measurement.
{"formula": "VFeNiAl", "space_group": "F-43m", "property": "optical response and colour of a metal", "method": {"name": "r²SCAN", "program": "dft", "known_error": "In our tests on 21 metals, its reflectance near 633 nm missed the measured one by 4 percentage points in the median, but by 19 to 28 in copper, TiN and AuAl₂, and in an earlier test by 38 in VN."}, "notes": ["The spectrum is that of independent particles, without local fields or spin–orbit coupling. The free electrons' damping isn't calculated, but taken as 0.1 eV. The transitions between bands are smeared by 0.1 eV, and their lifetimes, which would smooth peaks and dips, are left out.", "A reflectance is a flat surface's at normal incidence, and the colour is that of its mirror reflection in daylight. They and ε are means over polarisations. The film is free-standing and has that mean ε, and the sunlight is AM1.5G. The sphere is far smaller than the wavelength, and a value for a range is a mean over photon energy.", "These are the figures of the magnetic order that is given, and can change much with that order. The plasma energy and colour can be far off if the moments are false.", "The remaining notes are on the crystal's structure and ground state.", "r²SCAN puts the magnetic metals Cr, Fe and Co too low in energy beside many of their compounds, so one that has been made can seem unstable, most of all where that element is among its competing phases.", "r²SCAN can give a metal moments that are too large, or that the real one lacks, and can choose the wrong order."], "caution": "Some of these results are doubtful; see the notes after them.", "structure": {"cell": {"a": 5.741}, "sites": [["V", "4a", 0, 0, 0], ["Fe", "4c", 0.25, 0.25, 0.25], ["Ni", "4d", 0.75, 0.75, 0.75], ["Al", "4b", 0.5, 0.5, 0.5]], "relaxed_in": "r²SCAN", "starting_structure": "a calculated one from the Open Quantum Materials Database"}, "values": {"unscreened_plasma_energy_of_free_electrons_eV": null, "lowest_plasmon_eV": null, "interband_onset_eV": 0.45, "reflectance_percent": {"450 nm": 63, "550 nm": 58, "633 nm": 55, "650 nm": 55}, "permittivity_at_633_nm": {"ε1": 15, "ε2": 29}, "interband_ε2": {"0.5 eV": 2.7, "0.75 eV": 33, "1 eV": 33, "1.25 eV": 26, "1.5 eV": 34, "2 eV": 30, "3 eV": 24, "5 eV": 5.6}, "colour_CIELAB": {"L*": 81, "a*": 0, "b*": -4, "C*": 4}, "sunlight_absorbed_by_an_opaque_piece_percent": 42, "daylight_through_a_10_nm_film_percent": 12, "absorption_of_a_small_sphere_in_water_um2_per_um3": {"400 to 700 nm": 7.7, "700 to 1350 nm": 2.5}, "mean_interband_ε2_from_800_to_2500_nm": 28}, "ground_state": {"method": "r²SCAN", "program": "dft", "energy_above_hull_meV_per_atom": 61, "magnetic_order": "ferromagnetic"}, "notes_on_the_results": {"notes": ["In this method it is a semimetal, whose few free carriers depend on how the Fermi level is smeared. Their plasma energy comes out about 1.1 eV, which is too rough to count as a value, and the plasmon gets none either.", "Up to 8 eV, the mean ε₂ of the transitions between bands has local peaks of 39 at 0.9 eV, 36 at 1.7 eV, 35 at 2.5 eV and 8.0 at 5.9 eV. It first reaches 1 at 0.45 eV.", "The absorption of a small sphere of it in water has no strong, clear peak between 0.5 and 5 eV, but rises to 92 μm² per μm³ by 5 eV. The sphere's plasmon needs ε₁ near −3.5 and a small ε₂."]}, "run_times": {"this_property": ["r²SCAN single point with independent-particle optics (4 atoms, 16×16×16 k-mesh, 32 empty bands, k·p interpolation between the k-points, spin-polarised): 9.9 min on 4 vCPUs (AMD EPYC)."]}}